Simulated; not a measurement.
{"formula": "Ca4BiSbI2", "space_group": "P2/m", "property": "band gap", "method": {"name": "HSE06, without phonons or spin–orbit coupling, but for the values that name the coupling", "program": "dft", "known_error": "In our tests on 56 compounds of Tl, Pb or Bi, HSE06 without spin–orbit coupling missed the measured gap by 0.5 eV on average, and was usually too wide."}, "notes": ["The change that spin–orbit coupling makes to the gap is from HSE06 made self-consistent with it.", "In our tests on 16 gaps under 4 eV, HSE06 with the coupling was 0.2 eV narrower than measured on average, and it can be 1 eV narrower in an ionic crystal.", "Coordinates of k are in the reciprocal axes of the conventional cell."], "structure": {"cell": {"a": 7.931, "b": 4.627, "c": 8.016, "beta": 109.69}, "sites": [["Ca", "2m", 0.209, 0, 0.7338], ["Ca", "2n", 0.2103, 0.5, 0.2394], ["Bi", "1a", 0, 0, 0], ["Sb", "1f", 0, 0.5, 0.5], ["I", "1e", 0.5, 0.5, 0], ["I", "1g", 0.5, 0, 0.5]], "relaxed_in": "r²SCAN+rVV10", "starting_structure": "a calculated one from the Alexandria database"}, "values": {"band_gap_eV": 1.61, "gap_type": "direct", "valence_top_at": "Γ", "conduction_bottom_at": "Γ", "least_direct_gap_eV": 1.61, "band_gap_with_spin_orbit_eV": 1.21, "least_direct_gap_with_spin_orbit_eV": 1.21}, "ground_state": {"method": "r²SCAN+rVV10", "program": "dft", "energy_above_hull_meV_per_atom": 23, "band_gap_eV": 1.29, "band_gap_with_spin_orbit_eV": 0.93, "magnetic_order": "none"}, "notes_on_the_results": {"notes": ["The conduction bands are as low at the zone-boundary point k = (0.5, 0.5, −0.5), to within 0.01 eV."]}, "run_times": {"this_property": ["HSE06 single point with band energies, 2 runs (8 atoms): 9 s (18 k-points, bands at 1 k-point) and 22 s (54 k-points, bands at 5 k-points) on 16 vCPUs (Intel Xeon).", "HSE06+SOC single point with band energies (8 atoms, 18 k-points, bands at 1 k-point): 32 s on 16 vCPUs (AMD EPYC).", "Together these used 17 vCPU-minutes."]}}